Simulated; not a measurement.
{"formula": "Y6NiTe2", "space_group": "P-62m", "property": "magnetic ground state among collinear orders", "method": {"name": "r²SCAN+rVV10", "program": "dft", "known_error": "On metals with no moment on V to Ni or in an f shell in our tests, it told rightly whether a magnet has a net moment or is an antiferromagnet in 4 of 7, gave moments to 7 of 18 that have no magnetic order, and made weak magnets' moments several times too large. Its competing phases and elements may have used any of our builds. Put on one zero, their energies agreed within 0.13 meV per atom in nine of ten, but about one magnetic run in fifty ended in another state."}, "notes": ["The moments are spins alone, and a site's is that within a sphere whose radius is about 0.4 of its atom's shortest bond.", "A label such as Y1 counts that element's sites, in the structure's order.", "The values with spin–orbit coupling rest on a further run, with no atom moved and the spins started along c. All the others leave it out.", "Plain r²SCAN's moments in the antiferromagnetic metals that we tested were about right where the measured ones are large, but 1 to 2 μB too high where those are about 2 μB or less. Plain r²SCAN also gives moments, small or large, to many metals that have no magnetic order."], "caution": "Some of these results are doubtful; see the notes after them.", "values": {"magnetic_order": "antiferromagnetic", "kind_of_order_is_decided_in_this_method": false, "net_moment_μB_per_formula_unit": 0.0, "site_moments_μB": {"Y1": [0.21, -0.21, 0.05, -0.05], "Y2": [0.13, -0.13, 0.08, -0.08], "Ni": [0.13, -0.13]}, "with_spin_orbit": {"sizes_of_spin_moments_μB": {"Y": {"from": 0.06, "to": 0.21}}}, "without_it_on_the_same_k_points": {"sizes_of_spin_moments_μB": {"Y": {"from": 0.06, "to": 0.21}}}, "list_of_orders": [{"order": "parallel spins", "energy_meV_per_magnetic_atom": 0}, {"order": "the ground state's order", "energy_meV_per_magnetic_atom": 2.3}, {"order": "no moments", "energy_meV_per_magnetic_atom": 21}]}, "structure": {"cell": {"a": 8.362, "c": 3.929}, "sites": [["Y", "3f", 0.4036, 0, 0], ["Y", "3g", 0.763, 0, 0.5], ["Ni", "1a", 0, 0, 0], ["Te", "2d", "1/3", "2/3", 0.5]], "relaxed_in": "r²SCAN+rVV10", "starting_structure": "a calculated one from the Alexandria database"}, "ground_state": {"method": "r²SCAN+rVV10", "program": "dft", "energy_above_hull_meV_per_atom": 16}, "notes_on_the_results": {"notes": ["By their coarse meshes of k-points, the list's energies can be several meV off.", "The magnetic order is undecided, since the lowest states are too close to rank with confidence. One of them has a net moment of 2.5 μB per formula unit, and the values are for another. Spins are parallel out to 6.68 Å, and opposed in all of the Ni–Y1 pairs at 7.29 Å and in all of the Y1–Y2 pairs at 7.60 Å. The spins form alternating (100) layers, 7.2 Å apart. DFT often gives a metal weak moments that the real one lacks, so this one's may not be real.", "This is the lowest state found from seven collinear starts. The list's distances and energies, per magnetic atom, are from rougher runs with fewer k-points, on the structure relaxed from parallel spins. With the two compared states relaxed and with the full k-points, this state lies 2.1 meV per magnetic atom below parallel spins. The atoms that count as magnetic here are 1/3 of the Y and all of the Ni.", "In its magnetic order, a distortion strains the crystal by up to 0.3% and shifts atoms by up to 0.02 Å, which is averaged out in the structure that is given. Before that averaging, 2/3 of Y1 has 4 Te at 3.21 Å and 1/3 has 4 Te at 3.23 Å."]}}